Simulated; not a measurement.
{"formula": "Ba3Au2", "space_group": "R-3m", "property": "Mössbauer parameters", "of": {"nucleus": "197Au"}, "method": {"name": "r²SCAN+rVV10", "program": "dft", "known_error": "Those of linear gold(I) were 11 to 38% too small, and those of square-planar gold(III) up to 1.9 mm/s off, most of all where the measured one is near zero."}, "notes": ["Spin–orbit coupling is left out, which can move the gradients at and beside Au. In our tests it moved some heavy elements' by next to nothing, and Bi's in Bi₂Se₃ by over half.", "The line was fitted to shifts from −1.47 to +2.45 mm/s, so one outside that range may be further off."], "caution": "The crystal's structure or ground state is in some doubt; see the notes after the results.", "structure": {"cell": {"a": 4.672, "c": 34.19}, "sites": [["Ba", "3a", 0, 0, 0], ["Ba", "6c", 0, 0, 0.2246], ["Au", "6c", 0, 0, 0.3901]], "relaxed_in": "r²SCAN+rVV10", "starting_structure": "a calculated one from the Alexandria database"}, "values": {"sites": {"Au": {"isomer_shift_mm_per_s": null, "quadrupole_splitting_mm_per_s": 0.14, "Vzz_1e21_V_per_m2": 1.36, "asymmetry": 0, "Vzz_axis": "along c"}}}, "ground_state": {"method": "r²SCAN+rVV10", "program": "dft", "energy_above_hull_meV_per_atom": 42, "magnetic_order": "none"}, "notes_on_the_results": {"notes": ["The parameters are for atoms at rest. Velocities are for the γ ray of 77.3 keV. The splitting has the sign of eQVzz, for the ground level's tabulated quadrupole moment Q of +547 mb (Stone, IAEA, INDC(NDS)-0833, 2021).", "At Au the isomer shift comes out as +8.93 mm/s.", "By Löwdin's projections in the DFT code, Au's d orbitals hold 9.70 electrons, and dxy + dx²−y² − (dxz + dyz)/2 − dz² is 0.00, with z along the axis of Vzz. These counts move charge from anions to cations, so they compare only between sites with like neighbours, and to about 0.03 electron. A positive imbalance makes Vzz more positive, but uneven p orbitals, which aren't counted, often outweigh it.", "The isomer shift is against a source in Pt, from the density at the nucleus by a straight line that is fitted to the measured shifts of 12 sites. It misses those by nearly a fifth of their range, so the shift isn't given as a value.", "The remaining notes are on the crystal's structure and ground state.", "The crystal lies 42 meV per atom above another structure of this formula, one from the Materials Project in space group R-3."]}, "run_times": {"this_property": ["r²SCAN+rVV10 single point with electric field gradients (5 atoms, 2,700 k-points): 2.3 min on 4 vCPUs (Intel Xeon).", "r²SCAN+rVV10 single point with electric field gradients on a coarser k-mesh as a check (5 atoms, 968 k-points): 56 s on 4 vCPUs (Intel Xeon).", "r²SCAN+rVV10 single point (5 atoms, 512 k-points): 30 s on 4 vCPUs (Intel Xeon).", "Together these used 15 vCPU-minutes."]}}